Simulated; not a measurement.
{"material": "amorphous Si₅₉Al₃₂Zr₉ oxynitride with 32% N", "family": "silicate glasses and oxynitrides", "design": {"base": "Si", "second": "Al", "second_percent": 32, "third": "Zr", "third_percent": 9, "fourth": null, "fourth_percent": 0, "nitrogen": 32}, "nominal_atomic_percent": {"Al": 12.37, "N": 19.63, "O": 41.71, "Si": 22.81, "Zr": 3.48}, "method": "One cell of this glass, which learned potentials quenched from the melt and DFT then relaxed. One cell's values scatter about the glass's. Springs kept the hot anions from pairing. So fast a quench leaves more disorder than a real glass has, and the composition may really crystallise or unmix. VASP then calculated the cells in r²SCAN+rVV10 at one k-point, without spin. A cell counts as relaxed if no force is over 0.15 eV/Å. A learned potential proposes how the ions follow a strain or a field, and directions in which it slides are pinned. That can leave one cell's modulus a fifth too high. The moduli are Voigt's averages, an upper bound. Neighbours are counted within 1.32 times the cation's usual distance to its three nearest anions, and their means are over the cations. The mean bond length averages each kind of bond's median. The formation energy is from the elements' crystals and molecules, whose runs had their own cutoff and k-meshes, with no correction. The electrons' responses are plain r²SCAN's. The spectrum is of independent electrons on a finer mesh, with the empty bands raised by HSE06's shift. Tauc's line is fitted where α is 30,000 to 200,000 per cm, and no gap is given where it ends well below the cells' lowest transitions. The index is at 633 nm, from ε∞ in a finite field, with that spectrum's dispersion.", "check_against_measurements": {"summary": "Against measurements on dense films and bulk glasses of oxides and oxynitrides, this method's mean error, and its root-mean-square error in a change, were: density 1% low and 5% (45 cases); Young's modulus 18% low and 21% (29 cases); index 1% high and 3% (34 cases); dielectric constant κ 3% low and 37% (76 cases); Tauc gap 13% low and 23% (31 cases, and 1 with no value). Over amorphous materials of all sorts, they were 1% high and 2% for 50 bond lengths, and 1% high and 13% for 53 coordination numbers. No formation energy or thermal conductivity was compared.", "properties": {"density": {"bar": "met", "least_change_taken_as_resolved": "12%"}, "Young's modulus": {"bar": "missed, with an error in a change of 21% (23% among films), against a bar of 11% and 64% for predicting no change", "least_change_taken_as_resolved": "26%"}, "refractive index": {"bar": "missed, with an error in a change of 4.1% among films, against a bar of 3.5% and 19% for predicting no change", "least_change_taken_as_resolved": "7%"}, "dielectric constant κ": {"bar": "missed, with an error in a change of 37% (45% among films), against a bar of 15% and 90% for predicting no change", "least_change_taken_as_resolved": "45%"}, "Tauc gap": {"bar": "missed, with an error in a change of 23%, against a bar of 9% and 39% for predicting no change", "least_change_taken_as_resolved": "26%"}, "mean bond length": {"bar": "missed, with an error in a change of 2.7% among films, against a bar of 2% and 22% for predicting no change", "least_change_taken_as_resolved": "4%"}, "mean coordination number": {"bar": "missed, with an error in a change of 13% (15% among films), against a bar of 10% and 69% for predicting no change", "least_change_taken_as_resolved": "17%"}}}, "atoms_in_the_cell": {"Al": 12, "N": 20, "O": 42, "Si": 24, "Zr": 3}, "density_g_per_cm3": 2.909, "youngs_modulus_gpa": 112.57, "mean_coordination": 4.128, "mean_bond_length_angstrom": 1.761, "formation_energy_ev_per_atom": -2.394, "static_dielectric_constant": 7.761, "refractive_index": 1.753, "bulk_modulus_gpa": 63.776, "shear_modulus_gpa": 46.678, "electronic_dielectric_constant": 3.0, "hse06_gap_between_levels_at_gamma_ev": 4.242, "failures": [], "structure_from_the_learned_potential": {"cubic_cell_side_angstrom": 10.842, "positions_angstrom": {"Al": [[2.782, 5.48, 10.192], [8.305, 3.399, 8.109], [8.051, 5.776, 2.779], [8.513, 4.684, 10.61], [4.168, 6.536, 7.564], [6.083, 6.831, 3.985], [4.212, 8.291, 1.159], [2.341, 8.656, 3.108], [8.965, 2.888, 1.548], [5.576, 4.247, 9.372], [3.276, 9.712, 8.373], [1.955, 2.973, 9.416]], "N": [[2.48, 9.867, 4.427], [2.667, 0.015, 6.766], [9.588, 5.899, 9.804], [7.553, 5.916, 4.6], [10.06, 3.923, 7.767], [7.965, 9.437, 0.431], [10.726, 8.66, 0.399], [10.764, 6.912, 5.363], [2.612, 6.229, 6.446], [5.464, 4.229, 0.437], [7.423, 3.724, 6.495], [9.389, 3.086, 10.649], [6.706, 0.42, 10.044], [9.562, 0.35, 10.53], [7.857, 1.461, 1.68], [8.108, 6.585, 7.073], [9.229, 1.773, 5.854], [0.504, 8.164, 2.998], [3.389, 1.821, 5.145], [8.715, 9.696, 6.258]], "O": [[6.747, 8.446, 4.203], [1.68, 3.147, 3.427], [4.456, 8.748, 2.864], [5.038, 10.29, 5.065], [10.031, 2.86, 2.87], [0.167, 5.352, 3.049], [1.995, 9.466, 9.595], [6.251, 10.682, 2.852], [0.965, 2.142, 6.472], [1.298, 8.648, 6.76], [2.515, 8.799, 1.291], [8.716, 0.027, 3.85], [5.63, 5.733, 6.868], [4.17, 5.417, 9.035], [2.906, 3.71, 0.049], [7.362, 4.464, 9.187], [0.703, 1.809, 9.465], [4.257, 6.572, 0.823], [0.151, 10.641, 5.294], [6.827, 6.486, 10.621], [1.342, 4.645, 9.309], [2.289, 6.768, 3.805], [8.95, 7.227, 2.305], [4.058, 2.884, 2.505], [5.519, 2.596, 8.887], [6.804, 8.966, 8.753], [5.18, 9.115, 0.089], [9.328, 8.887, 8.936], [4.382, 0.118, 8.895], [7.018, 2.043, 4.225], [10.671, 4.005, 5.151], [3.998, 8.189, 7.994], [0.361, 6.565, 7.958], [6.815, 1.059, 6.703], [3.602, 4.473, 4.538], [8.281, 4.569, 1.574], [6.315, 6.217, 2.331], [8.83, 1.662, 8.488], [1.893, 6.92, 10.513], [2.951, 2.574, 8.039], [4.465, 1.645, 0.248], [4.592, 6.867, 4.727]], "Si": [[10.428, 2.974, 6.377], [7.976, 0.408, 0.393], [5.727, 5.846, 0.813], [9.969, 1.811, 9.758], [4.262, 3.116, 0.9], [2.51, 1.79, 6.724], [9.507, 9.512, 10.41], [7.473, 0.867, 3.183], [1.571, 8.463, 10.741], [9.423, 0.128, 5.328], [6.529, 9.538, 10.261], [5.202, 1.236, 9.673], [10.218, 8.039, 1.847], [0.219, 3.788, 3.609], [7.109, 5.376, 6.25], [3.572, 0.094, 5.199], [10.717, 5.213, 8.715], [1.477, 9.925, 5.811], [3.219, 3.035, 3.9], [1.104, 7.019, 6.63], [7.532, 2.222, 5.77], [5.622, 9.53, 3.763], [0.596, 6.706, 3.855], [3.29, 6.001, 4.94]], "Zr": [[8.751, 7.688, 5.547], [7.822, 10.654, 7.837], [8.142, 7.126, 9.031]]}}, "structure_relaxed_by_dft": {"cubic_cell_side_angstrom": 10.828, "positions_angstrom": {"Al": [[2.789, 5.489, 10.222], [8.307, 3.382, 8.126], [7.997, 5.762, 2.793], [8.47, 4.709, 10.604], [4.149, 6.508, 7.555], [6.038, 6.825, 3.992], [4.193, 8.248, 1.169], [2.33, 8.663, 3.102], [8.96, 2.895, 1.529], [5.56, 4.244, 9.317], [3.275, 9.69, 8.351], [1.956, 2.994, 9.409]], "N": [[2.487, 9.88, 4.408], [2.668, 0.026, 6.759], [9.568, 5.911, 9.798], [7.495, 5.877, 4.597], [10.053, 3.922, 7.754], [7.967, 9.429, 0.436], [10.706, 8.648, 0.397], [10.737, 6.899, 5.339], [2.58, 6.168, 6.446], [5.475, 4.201, 0.422], [7.427, 3.712, 6.509], [9.341, 3.102, 10.606], [6.695, 0.402, 10.034], [9.573, 0.369, 10.563], [7.824, 1.486, 1.672], [8.114, 6.583, 7.039], [9.223, 1.773, 5.838], [0.496, 8.163, 2.981], [3.428, 1.84, 5.151], [8.688, 9.68, 6.232]], "O": [[6.755, 8.427, 4.198], [1.703, 3.127, 3.45], [4.467, 8.692, 2.874], [5.041, 10.262, 5.072], [10.056, 2.85, 2.821], [0.241, 5.34, 3.011], [1.995, 9.454, 9.573], [6.235, 10.665, 2.844], [0.979, 2.158, 6.434], [1.306, 8.631, 6.728], [2.512, 8.798, 1.293], [8.697, 0.039, 3.83], [5.633, 5.696, 6.922], [4.152, 5.405, 9.036], [2.903, 3.708, 0.068], [7.346, 4.479, 9.159], [0.712, 1.822, 9.47], [4.222, 6.525, 0.799], [0.144, 10.611, 5.278], [6.841, 6.458, 10.632], [1.341, 4.66, 9.32], [2.303, 6.796, 3.809], [8.93, 7.208, 2.371], [4.069, 2.854, 2.496], [5.525, 2.585, 8.86], [6.778, 8.921, 8.759], [5.172, 9.065, 0.106], [9.298, 8.914, 8.908], [4.394, 0.097, 8.864], [6.998, 2.049, 4.223], [10.636, 4.013, 5.118], [3.984, 8.168, 7.956], [0.347, 6.574, 7.951], [6.809, 1.045, 6.693], [3.641, 4.5, 4.479], [8.271, 4.57, 1.584], [6.266, 6.211, 2.333], [8.817, 1.636, 8.482], [1.873, 6.913, 10.521], [2.954, 2.601, 8.028], [4.453, 1.631, 0.228], [4.589, 6.89, 4.818]], "Si": [[10.417, 2.983, 6.356], [7.968, 0.418, 0.4], [5.711, 5.817, 0.809], [9.959, 1.814, 9.753], [4.267, 3.099, 0.893], [2.519, 1.807, 6.713], [9.503, 9.519, 10.392], [7.449, 0.88, 3.171], [1.563, 8.46, 10.732], [9.406, 0.13, 5.311], [6.518, 9.506, 10.268], [5.202, 1.223, 9.643], [10.17, 8.047, 1.85], [0.242, 3.781, 3.585], [7.103, 5.359, 6.258], [3.58, 0.106, 5.194], [10.701, 5.217, 8.712], [1.484, 9.918, 5.792], [3.249, 3.036, 3.9], [1.088, 7.001, 6.61], [7.522, 2.22, 5.769], [5.622, 9.508, 3.76], [0.604, 6.703, 3.834], [3.283, 6.004, 4.945]], "Zr": [[8.724, 7.682, 5.494], [7.8, 10.616, 7.829], [8.124, 7.11, 9.0]]}}, "run_times": ["melt and quench on the learned potential PET-MAD-S 1.6 (with VASP's single points, to correct its pressure), 6 runs (98 to 101 atoms): 5,999 to 6,560 s each on 4 vCPUs (AMD EPYC).", "r²SCAN+rVV10 relaxation in VASP, 6 runs (98 to 101 atoms): 351 to 848 s each on 16 vCPUs (AMD EPYC).", "r²SCAN response to a field in VASP, 4 runs (98 to 101 atoms): 1,294 to 1,784 s each on 16 vCPUs (AMD EPYC).", "r²SCAN+rVV10 force constants in VASP, 4 runs (98 to 101 atoms): 398 to 785 s each on 16 vCPUs (AMD EPYC, Intel Xeon).", "r²SCAN+rVV10 elastic constants in VASP, 6 runs (98 to 101 atoms): 833 to 1,848 s each on 16 vCPUs (AMD EPYC).", "HSE06 levels in VASP, 4 runs (98 to 101 atoms): 140 to 251 s each on 16 vCPUs (AMD EPYC).", "r²SCAN optical spectrum in VASP, 4 runs (98 to 101 atoms): 554 to 1,390 s each on 16 vCPUs (AMD EPYC)."]}